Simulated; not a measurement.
{"formula": "Y3Ni7As4", "space_group": "C2/m", "property": "plasma frequency and Fermi velocity", "method": {"name": "r²SCAN", "program": "The DFT code and BoltzTraP2 26.3.1", "known_error": "In our tests on 28 metals, its plasma frequencies missed the measured ones by 13% in the median and were mostly too high, most of all in the magnets Fe and FeSn, at 1.7 and 2.6 times the measured."}, "notes": ["BoltzTraP2 interpolated the bands from 2017 irreducible k-points. The sums over the Fermi surface are at 300 K, without spin–orbit coupling. The plasma frequency is Drude's, unscreened. All electrons are taken to have one mean free path λ, which isn't calculated. Correlations that make electrons heavier are left out."], "structure": {"cell": {"a": 14.783, "b": 3.938, "c": 8.928, "beta": 125.69}, "sites": [["Y", "2a", 0, 0, 0], ["Y", "4i", 0.322, 0, 0.3336], ["Ni", "2c", 0, 0, 0.5], ["Ni", "4i", 0.1389, 0, 0.4018], ["Ni", "4i", 0.3101, 0, 0.973], ["Ni", "4i", 0.4969, 0, 0.7151], ["As", "4i", 0.1127, 0, 0.8279], ["As", "4i", 0.3353, 0, 0.7176]], "relaxed_in": "r²SCAN", "starting_structure": "a calculated one from the Alexandria database"}, "values": {"plasma_frequency_eV": 2.47, "rms_fermi_velocity_1e5_m_per_s": 2.4, "resistivity_times_mean_free_path_1e-16_ohm_m2": 21.5, "lowest_plasma_frequency_eV": 2.1, "highest_plasma_frequency_eV": 3.0, "resistivity_times_mean_free_path_along_best_axis_1e-16_ohm_m2": 14.7, "resistivity_times_mean_free_path_along_worst_axis_1e-16_ohm_m2": 29.1}, "ground_state": {"method": "r²SCAN", "program": "dft", "energy_above_hull_meV_per_atom": 79, "magnetic_order": "none"}, "notes_on_the_results": {"notes": ["The plasma frequency is 3.00 eV along b, 2.20 at 9° from the normal to the bc plane and 2.10 at 9° from c, with a root mean square of 2.47. On their own k-mesh, these sums have 0.61 states per eV and atom at the Fermi level.", "The resistivity times λ is 14.7 × 10⁻¹⁶ Ω m² along b, 26.9 at 6° from the normal to the ab plane and 29.1 at 6° from a, with a harmonic mean of 21.5."]}, "run_times": {"this_property": ["r²SCAN single point with band energies, 9 runs (14 atoms, 240 k-points): from 26 s (bands at 111 k-points) to 62 s (bands at 796 k-points) on 16 vCPUs, summing to 6.7 min.", "BoltzTraP2, band interpolation and Boltzmann transport, 4 runs (14 atoms): from 3 s (7 bands, 111 irreducible k-points) to 21 s (8 bands, 2,017 irreducible k-points) on 4 vCPUs (AMD EPYC), summing to 31 s.", "Together these used 1.8 vCPU-hours."]}}